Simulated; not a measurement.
{"formula": "Cu3GaAl2Se6", "space_group": "C2", "property": "surface energy and band edges", "of": {"face": "(1 1 -2)", "terminations": ["3 Se, with Ga2Al at 0.62 Å, 3 Se at 1.25 Å and 3 Al at 1.87 Å beneath it as cut", "3 Cu, with 3 Se at 0.63 Å, 3 Cu at 1.25 Å, 3 Se at 1.87 Å and 3 Al at 2.50 Å beneath it as cut"]}, "method": {"name": "r²SCAN on a slab, with HSE06 for the band edges that are marked so", "program": "dft", "known_error": "In our tests on ten faces, ionisation energies were on average 0.4 eV off in HSE06 and 0.8 in r²SCAN, and up to 1.1 and 1.7 too low (MgO), and seven faces' affinities 0.3 and 0.4 eV off on average, and up to 0.9 and 1.2; the surface energy is untested."}, "notes": ["The cut breaks 8.6 Cu–Se (2.41 to 2.43 Å), 1.9 Ga–Se (2.43 Å) and 1.0 Al–Se (2.40 Å) bonds per nm², for the two new faces together.", "The slab's two sides differ, so its energy and stress are their means, and any pair of numbers is in the order of the terminations.", "The slab is bare and stoichiometric. A learned potential (PET-OMat) chose its cut and starting positions, from which r²SCAN relaxed it, with its middle held. A reconstruction may have been missed.", "The remaining notes are on the crystal's structure and ground state.", "r²SCAN puts Cu's and Ag's filled d levels too high, so such a compound's gap is typically 0.6 to 1.1 eV too narrow, and can close."], "caution": "Some of these results are doubtful; see the notes after them.", "values": {"mean_surface_energy_J_per_m2": 0.46, "ionisation_energy_eV": [5.28, 5.13], "electron_affinity_eV": [4.16, 4.01], "ionisation_energy_hse06_eV": [5.87, 5.73], "electron_affinity_hse06_eV": [3.95, 3.81], "mean_tensile_surface_stress_averaged_over_directions_N_per_m": 0.1, "outer_atoms_move_out_from_slab_middle_A": [{"Se": -0.04}, {"Cu": -0.99}]}, "structure": {"cell": {"a": 7.919, "b": 11.061, "c": 12.521, "beta": 108.43}, "sites": [["Cu", "2a", 0, 0, 0], ["Cu", "2b", 0, 0.2517, 0.5], ["Cu", "4c", 0.1665, 0.5008, 0.3336], ["Cu", "4c", 0.1666, 0.75, 0.8328], ["Ga", "4c", 0.1668, 0.2505, 0.8337], ["Al", "2a", 0, 0.5005, 0], ["Al", "2b", 0, 0.7507, 0.5], ["Al", "4c", 0.1669, 1.0006, 0.3334], ["Se", "4c", 0.0822, 0.6245, 0.1665], ["Se", "4c", 0.0814, 0.8758, 0.6656], ["Se", "4c", 0.0834, 0.3765, 0.6662], ["Se", "4c", 0.0845, 0.1244, 0.1669], ["Se", "4c", 0.25, 0.3762, 0.0013], ["Se", "4c", 0.2495, 0.626, 0.5011]], "relaxed_in": "r²SCAN", "starting_structure": "a guess, made by putting other elements into another crystal's structure, and relaxing or resizing it with learned potentials", "slab": {"atoms": 120, "thickness_A": 25.0, "surface_cell": {"a": 6.8, "b": 15.31, "gamma": 89.6}}}, "ground_state": {"method": "r²SCAN", "program": "dft", "energy_above_hull_meV_per_atom": 1, "magnetic_order": "none"}, "notes_on_the_results": {"notes": ["Relaxing forms new Cu–Cu bonds of 2.66 Å.", "It moves Cu atoms by up to 1.2 Å, so the values are of a face that has rearranged, and may no longer end as it was cut.", "Another cut of this face gives 0.49 J/m², as the mean of its two sides."]}, "run_times": {"this_property": ["The learned potential PET-OMat, first guess at the structure, which DFT may not use (24 atoms): 9 s on 4 vCPUs (AMD EPYC).", "The learned potential PET-OMat, screening and relaxations of candidate slabs, 5 runs: from 54 s (at most 128 atoms, 1 face) to 8.3 min (at most 128 atoms, 16 faces) on 16 vCPUs, summing to 12 min.", "r²SCAN single point, 23 runs: from 21 s (72 atoms, 2 k-points, cell with vacuum) to 13 min (144 atoms, 24 k-points, cell with vacuum) on 16 vCPUs (AMD EPYC), summing to 48 min.", "r²SCAN single point, 8 runs (24 atoms): from 16 s (4 k-points, cell with vacuum) to 58 s (30 k-points) on 4 vCPUs (AMD EPYC), summing to 5.0 min.", "r²SCAN relaxation in a fixed cell, 12 runs (cell with vacuum): from 21 s (24 atoms, 9 k-points, 5 steps) to 4.5 min (120 atoms, 6 k-points, 5 steps) on 16 vCPUs (AMD EPYC), summing to 26 min.", "r²SCAN single point with band energies, 7 runs: from 18 s (24 atoms, 45 k-points, bands at 1 k-point) to 8.2 min (120 atoms, 6 k-points, bands at 17 k-points, cell with vacuum) on 16 vCPUs (AMD EPYC), summing to 32 min.", "r²SCAN single point with band energies (24 atoms, 12 k-points, bands at 1 k-point): 24 s on 4 vCPUs (AMD EPYC).", "HSE06 single point with band energies (24 atoms, 45 k-points, bands at 1 k-point): 63 s on 32 vCPUs (AMD EPYC).", "HSE06 single point, 6 runs (cell with vacuum): from 28 s (24 atoms, 4 k-points) to 2.2 min (72 atoms, 2 k-points) on 16 vCPUs (AMD EPYC), summing to 9.1 min.", "Together these used 35 vCPU-hours.", "These runs were for 7 cuts of its faces together."]}}